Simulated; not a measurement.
{"formula": "Rb2Cu2HfSe4", "space_group": "C2/m", "property": "orbital make-up of the electronic states", "method": {"name": "r²SCAN+rVV10, with Löwdin's projections of the states", "program": "our DFT code", "known_error": "In our tests on 61 crystals, our DFT code and VASP agreed within 0.05 eV on a centre and 1 point on a share nine times in ten, but another choice of orbitals often changes a share by 10 to 60% of itself, and typically moves a centre by 0.1 eV, or by 0.3 for an early metal's d and 0.7 for a metal's p."}, "notes": ["Our DFT code projects the states on free atoms' orbitals, made orthogonal by Löwdin's method, and our own script averages over energy, so counts and shares are approximate.", "A shell's centre is the mean energy of the middle 80% of its filled states, over all its element's atoms, and its marks are the means around their 10% and 90% points. Its count includes its share of the bonds, so a formally empty shell has one too.", "Energies are from the valence-band top, and states are counted down to −12 eV, or −17 for Rb 4p, Hf 5d and Se 4p. A shell may have gaps between its marks, so its centre is a mean and needn't be a level. Weight in a distant band can pull a mark far out, and the centre too.", "The shares of the highest filled and the lowest empty state are means over any states that are degenerate with them. Those within 0.3 eV can differ, since a flatter band nearby can outweigh that state.", "The rest of the states lies in shells that aren't named, such as most elements' outer s, or in no orbital, as between the atoms. Most metals' empty p shells aren't projected on, so their neighbours' counts and shares take in part of that weight.", "These states are calculated without spin–orbit coupling, which would split Hf 5d, Rb 4p and Se 4p.", "The remaining notes are on the crystal's structure and ground state.", "r²SCAN+rVV10 puts Cu's and Ag's filled d levels too high, so such a compound's gap is typically 0.6 to 1.1 eV too narrow, and can close."], "structure": {"cell": {"a": 14.503, "b": 3.939, "c": 7.964, "beta": 108.54}, "sites": [["Rb", "4i", 0.1356, 0, 0.5626], ["Cu", "4i", 0.3161, 0, 0.0136], ["Hf", "2a", 0, 0, 0], ["Se", "4i", 0.1923, 0, 0.1745], ["Se", "4i", 0.4814, 0, 0.2209]], "relaxed_in": "r²SCAN+rVV10", "starting_structure": "a calculated one from the Alexandria database"}, "values": {"filled_shells": {"Rb 4p": {"electrons_per_atom": 6.0, "centre_eV": -12.14, "lower_mark_eV": -12.5, "upper_mark_eV": -12.0}, "Cu 3d": {"electrons_per_atom": 9.8, "centre_eV": -2.39, "lower_mark_eV": -4.0, "upper_mark_eV": -1.2}, "Hf 5d": {"electrons_per_atom": 2.7, "centre_eV": null, "lower_mark_eV": null, "upper_mark_eV": -1.6}, "Se 4p": {"electrons_per_atom": 4.9, "centre_eV": -3.68, "lower_mark_eV": -5.5, "upper_mark_eV": -1.2}}, "shares_within_0.3_eV_of_the_valence_band_top_percent": {"Se 4p": 55, "Cu 3d": 39, "Hf 5d": 3, "the rest": 2}, "shares_within_0.3_eV_of_the_conduction_band_bottom_percent": {"Hf 5d": 75, "Se 4p": 10, "Cu 3d": 3, "the rest": 12}, "shares_of_the_highest_filled_state_percent": {"Se 4p": 62, "Cu 3d": 37, "the rest": 1}, "shares_of_the_lowest_empty_state_percent": {"Hf 5d": 79, "Se 4p": 6, "Cu 3d": 1, "the rest": 14}}, "ground_state": {"method": "r²SCAN+rVV10", "program": "our DFT code", "energy_above_hull_meV_per_atom": 0, "magnetic_order": "none"}, "notes_on_the_results": {"notes": ["Part of Hf 5d lies far down, among the s bands, which pull its lower mark down to −11.2 eV, and can pull its centre too, which comes out at −4.34 eV, so neither is given as a value.", "The highest energy at which Rb 4p holds most of the states is −11.83 eV, and the next band begins 5.75 eV above that."]}, "run_times": {"this_property": ["Our DFT code, r²SCAN+rVV10 single point with density of states (9 atoms, 405 k-points, 1,800-point k-mesh for the density of states): 1.7 min on 16 vCPUs (Intel Xeon)."]}}